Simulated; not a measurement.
{"fragment": "RuF", "formula": "RuF", "covered_by": "I*, 6 in the cell, or 5.9 a nm²", "face": "Ru(0001)", "about": "Part of a network of reactions for the thermal atomic layer deposition of Ru on itself. The slab was cut from the crystal at rev-vdW-DF2's lattice (a = 2.711, c = 4.276 Å), and is 6.4 Å thick, with its lowest 50% of atoms held. In rev-vdW-DF2's tests of this slab with Cl, CO and an adatom, a finer k-mesh than the energies' moved an energy of adsorption by up to 0.01 eV (0.5%), a wider cell (where the site was the same) by 0.01 eV (0.6%), and more held layers by 0.07 eV (3.3%), where the percentages are of those energies' mean size.", "method": "Plane-wave PAW DFT in our DFT code. rev-vdW-DF2 made the structures and vibrations, from starts that learned potentials proposed, and r²SCAN+rVV10, optB88-vdW and RPBE are single points on those structures. optB88-vdW is close kin to rev-vdW-DF2, so their agreement shows little. RPBE has no dispersion, so it binds large fragments too weakly, to the slab and to each other. A star marks what is adsorbed. Energies are electronic, with no zero-point energy unless they say so. PET-MAD ran with D3 dispersion. The slab is Ru64, with its lowest 32 atoms held, in a cell of 1.02 nm² by 22.5 Å, with a dipole correction. Its k-mesh is 2×2 shifted for structures and 3×3 shifted for energies, which are extrapolated from a Gaussian smearing of 0.2 eV. Each energy had a search for lower electronic states. rev-vdW-DF2's also tested for a magnet, and the other methods have spin only where it found one. In a bond or a structure the slab's atoms are marked (s) and the layer's (l), and z is from the slab's highest atom under the layer alone. Atoms count as bonded within 1.22 times the sum of their covalent radii plus 0.1 Å, and hollows of different stacking aren't told apart. Wavenumbers are with the slab held still, so by the reduced mass the stretch of a bond to one of its atoms is too low, by up to about half where that atom is much the lighter. The layer is held still too, so the stretch of a heavy atom's bond to one of its light atoms can be several times too low. The layer's copies are spectators, and whatever the equation names is added to them. Every structure has that same count, which stay whole on the slab but are arranged anew, and its energy is taken against the layer alone, as its own search arranged it, which needn't be the lowest way. What is added can squeeze the spectators into the rest of a small cell, which can cost more than on a wide face at this coverage. Only a metal atom that is added, bare or in a complex, may bond to spectators, and not if one of its ligands is their like. Any other bond to one counts as another species, and so as another step. Whether such a layer would form, or last at a process's temperature, isn't tested here.", "the_layer_alone_in_rev-vdW-DF2": {"copies_by_their_bonds": {"I to 3 Ru": 6}}, "known_errors": ["Against 9 binding energies of H, O and small molecules on Ru, Rh and Ir, derived from measurements, the mean absolute error was 0.33 eV (29% of the mean size) in rev-vdW-DF2, 0.49 (43%) in r²SCAN+rVV10, 0.33 (29%) in optB88-vdW and 0.29 (25%) in RPBE. In rev-vdW-DF2, all of them were too strong. RPBE's error is mostly that of NH₃ and two alkanes, which it binds too weakly or not at all. In rev-vdW-DF2, 7 differences between them of over 0.2 eV (0.61 on average) were 25% off, and 100% had the right sign. So rev-vdW-DF2 missed our pass mark (0.2 eV and 25%, with differences under 50% off and 85% right in sign). Trends between faces are barely tested. No measured case had a halogen, a precursor or a large ligand, or was on Mo or a compound.", "In all 26 whole reactions that were checked against tabulated enthalpies (of metal halides, carbonyls and RuO₄), all four methods put the way from the gaseous precursor to the film too far uphill, by a mean 1.6 to 1.9 eV a molecule (47% to 57% of the mean size). Their spread doesn't show this error, and how it's shared among the steps is unknown.", "That check is of clean faces. Among spectators only two values were checked, water's binding among O on Ru and CO's barrier to burning among O on Rh (with 0.44 of a layer, against the measured 0.5), and the mean absolute error was 0.18 eV (20% of the mean size) in rev-vdW-DF2, 0.33 (37%) in r²SCAN+rVV10, 0.18 (21%) in optB88-vdW and 0.27 (30%) in RPBE. These are too few for a pass.", "A lower arrangement may exist. A fragment that is no step's reactant has seldom had such a start.", "Of 161 random states and tops on covered faces, a search twice as long from another seed found one lower by over 0.1 eV for 29 (18%), by 1.12 eV at most, and only a higher one for 25. It found one for 1 of the 2 that had none.", "In 14 random cases with no spin in the narrower cells, VASP's r²SCAN+rVV10 gave the saddles' heights over their two ends within 0.008 eV of this program's on average (1.0% of their mean size), and 0.04 eV at worst."], "search": "The learned potential PET-MAD relaxed 56 starts, and then 32 changes to the lowest. Another learned potential relaxed the lowest again. DFT relaxed 5 of the proposed structures.", "reaction": "Ru(solid) + HF(g) → RuF* + 0.5 H2(g)", "its_energy_eV": {"covered": {"rev-vdW-DF2": 1.08, "r²SCAN+rVV10": 0.93, "optB88-vdW": 0.91, "RPBE": 1.36, "range": "0.45 eV, 42% of their mean size (0.17 eV without RPBE)", "signs": "agree"}, "clean": {"rev-vdW-DF2": 0.25, "r²SCAN+rVV10": 0.18, "optB88-vdW": 0.12, "RPBE": 0.26}}, "rise_from_the_clean_face_eV": {"rev-vdW-DF2": 0.83, "r²SCAN+rVV10": 0.75, "optB88-vdW": 0.79, "RPBE": 1.1, "range": "0.35 eV, 40% of their mean size (0.08 eV without RPBE)", "signs": "agree"}, "in_rev-vdW-DF2": {"bonded": "Ru to 3 Ru; F to 1 Ru; Ru to a spectator's I (×3)", "bonded_on_the_clean_face": "Ru to 3 Ru", "bonds_to_the_slab_Å": {"Ru1–Ru(s)": [2.6, 2.71, 2.88], "F2–Ru(s)": [2.14]}, "own_bonds_Å": {"Ru1–F2": 2.07}, "bader_charge_e": -0.3, "bader_charges_e": {"Ru1": 0.35, "F2": -0.65}, "work_function_eV": {"the_layer_alone": 4.43, "with_it": 4.4}, "wavenumbers_cm-1": "127 139 165 175 262 403", "to_the_nearest_spectators_Å": ["Ru1–I(l) 2.62", "Ru1–I(l) 2.70", "Ru1–I(l) 2.77"], "structure_Å": "Ru1 0.00 0.00 2.20; F2 -1.61 1.30 2.16; Ru(s) -0.18 -1.25 -0.08; Ru(s) -1.55 1.08 0.03; Ru(s) 1.15 1.04 -0.03; I(l) 2.04 -1.59 2.64; I(l) -1.81 -2.00 2.33; I(l) 1.80 2.08 2.44"}, "run_times": ["a search for a fragment's layers with the learned potential PET-MAD (74 atoms): 681 s on 16 vCPUs (AMD EPYC).", "anneals by molecular dynamics, and relaxations with a learned potential, and not DFT (70 atoms): 118 s on one shared H100.", "relaxations with a learned potential, and not DFT, 2 runs (70 to 72 atoms): 1 to 2 s each on one shared H100.", "rev-vdW-DF2 relaxation of a slab in our DFT code, 9 runs (70 to 72 atoms): 32 to 416 s each on 16 vCPUs (AMD EPYC, Intel Xeon).", "rev-vdW-DF2 single point on a slab in our DFT code, with a search for lower electronic states, 4 runs (70 to 72 atoms): 19 to 867 s each on 16 vCPUs (AMD EPYC, Intel Xeon).", "a search for a fragment's poses with the learned potential PET-MAD (66 atoms): 97 s on 16 vCPUs (AMD EPYC).", "a search for a fragment's poses among spectators with the learned potential PET-MAD (72 atoms): 239 s on 16 vCPUs (AMD EPYC).", "r²SCAN+rVV10 single point on a slab in our DFT code, with a search for lower electronic states, 2 runs (70 to 72 atoms): 115 to 165 s each on 16 vCPUs (AMD EPYC).", "optB88-vdW single point on a slab in our DFT code, with a search for lower electronic states, 2 runs (70 to 72 atoms): 45 to 55 s each on 16 vCPUs (AMD EPYC).", "RPBE single point on a slab in our DFT code, with a search for lower electronic states, 2 runs (70 to 72 atoms): 43 to 110 s each on 16 vCPUs (AMD EPYC, Intel Xeon).", "rev-vdW-DF2 force constants of an adsorbate by finite differences in our DFT code (72 atoms): 182 s on 16 vCPUs (AMD EPYC)."]}